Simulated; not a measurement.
{"formula": "La5ScSe6", "space_group": "C2/m", "property": "optical response and colour of a metal", "method": {"name": "r²SCAN+rVV10", "program": "dft", "known_error": "In our tests on 21 metals, its reflectance near 633 nm missed the measured one by 4 percentage points in the median, but by 19 to 28 in copper, TiN and AuAl₂, and in an earlier test by 38 in VN."}, "notes": ["The spectrum is that of independent particles, without local fields or spin–orbit coupling. The free electrons' damping isn't calculated, but taken as 0.1 eV. The transitions between bands are smeared by 0.1 eV, and their lifetimes, which would smooth peaks and dips, are left out.", "A reflectance is a flat surface's at normal incidence, and the colour is that of its mirror reflection in daylight. They and ε are means over polarisations. The film is free-standing and has that mean ε, and the sunlight is AM1.5G. The sphere is far smaller than the wavelength, and a value for a range is a mean over photon energy. The dip is the lowest clear local minimum from 390 to 750 nm, and its place is only rough.", "r²SCAN+rVV10 misplaces the f levels of La, so the transitions from or to them are unreliable.", "The lowest plasmon is taken as the first energy at which ε₁ rises through zero with an ε₂ under 2, or under 5 if that zero is sharp. The strongest peak of energy loss can lie far higher. Over 8 eV ε₁ often grazes zero, so the plasmon can be many eV wide, and another zero could have counted. Its energy hasn't been tested against measurement."], "values": {"unscreened_plasma_energy_of_free_electrons_eV": 4.55, "least_unscreened_plasma_energy_over_polarisations_eV": 4.42, "polarisation_of_plasmon_and_onset": "none, as they are those of the mean ε", "lowest_plasmon_eV": 11.45, "interband_onset_eV": null, "reflectance_percent": {"450 nm": 14, "550 nm": 22, "633 nm": 40, "650 nm": 47}, "permittivity_at_633_nm": {"ε1": -1.5, "ε2": 2.5}, "dip_in_reflectance": {"wavelength_nm": 400, "reflectance_percent": 10}, "interband_ε2": {"0.5 eV": 21, "0.75 eV": 6.7, "1 eV": 3.6, "1.25 eV": 3.2, "1.5 eV": 2.7, "2 eV": 2.3, "3 eV": 1.8, "5 eV": 7.0}, "plasmonic_quality_−ε1/ε2_at_633_nm": 0.61, "colour_CIELAB": {"L*": 56, "a*": 9, "b*": 19, "C*": 21}, "sunlight_absorbed_by_an_opaque_piece_percent": 44, "daylight_through_a_10_nm_film_percent": 73, "width_of_hyperbolic_range_eV": 0.0, "absorption_of_a_small_sphere_in_water_um2_per_um3": {"400 to 700 nm": 33, "700 to 1350 nm": 18}, "mean_interband_ε2_from_800_to_2500_nm": 5.7}, "structure": {"cell": {"a": 7.326, "b": 12.689, "c": 7.332, "beta": 109.63}, "sites": [["La", "2a", 0, 0, 0], ["La", "4g", 0, 0.3257, 0], ["La", "4h", 0, 0.1658, 0.5], ["Sc", "2d", 0, 0.5, 0.5], ["Se", "4i", 0.2679, 0, 0.7432], ["Se", "8j", 0.2344, 0.3432, 0.7347]], "relaxed_in": "r²SCAN+rVV10", "starting_structure": "a calculated one from the Alexandria database"}, "ground_state": {"method": "r²SCAN+rVV10", "program": "dft", "energy_above_hull_meV_per_atom": 40, "magnetic_order": "none"}, "notes_on_the_results": {"notes": ["The free electrons' plasma energy is 4.55 eV (4.7 at 45° from a, 4.5 at 26° from c and 4.4 along b). The mean ε₁ first rises through zero at 2.13 eV, but with an ε₂ of 2.9 that is too damped to count as a plasmon. With such a loss a zero counts only if its width is under a fifth of its energy, and this one's width is 0.92 eV. The lowest zero that is sharp, or has little loss, is the plasmon at 11.45 eV.", "Up to 8 eV, the mean ε₂ of the transitions between bands has local peaks of 3.2 at 2.4 eV and 8.6 at 5.7 eV. It is already over 1 at 0.3 eV, the lowest energy that is looked at, so no onset is given. A clear window, in which it stays under 1 just above the plasmon, is looked for only where the plasmon lies under 5 eV.", "At 633 nm, depending on the polarisation, the reflectance runs from 39 to 43%, a contrast of 4 points.", "Between 0.5 and 5 eV, a small sphere of it in water absorbs with its most prominent peak at 1.81 eV, where its cross-section for each volume is 72 μm² per μm³ and ε is −3.4 + 2.5i for the polarisation that absorbs most. The sphere's plasmon needs ε₁ near −3.5 and a small ε₂.", "From 7.36 eV to 7.52 eV, ε₁ is negative for one polarisation and positive for another, and that is the widest of several such stretches. But to count as hyperbolic it has to be larger in size than ε₂ in both, and no such range is 0.05 eV wide. Within that stretch it comes nearest at 7.44 eV, where ε is −0.11 + 7.5i at 4° from c and 0.10 + 7.6i nearly perpendicular to the bc plane."]}, "run_times": {"this_property": ["r²SCAN+rVV10 single point with independent-particle optics (12 atoms, 192 k-points, 237 bands, k·p interpolation between the k-points): 2.3 min on 16 vCPUs (Intel Xeon)."]}}